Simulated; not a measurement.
{"material": "amorphous Ti₀.₈Ta₀.₂O₂.₁ on InSb", "family": "amorphous insulators on silicon, germanium and other cubic channels", "design": {"channel": "InSb", "host": "Ti", "guest": "Ta", "share": 0.2, "nitrogen": 0}, "what": "one periodic stack of amorphous Ti₀.₈Ta₀.₂O₂.₁ and InSb(001), with two interfaces", "formula": "In48Ta12Ti48O138Sb40", "method": "A stack is periodic, with two abrupt interfaces on InSb(001), and has no native oxide, interlayer, hydrogen or fixed charge. Both of the channel's faces end in In. The insulator has just enough extra anions to take the electrons of the faces' cut bonds. The insulator was melted and quenched between the faces by the learned potential PET-MAD, with every mass set to 25 u, under restraints that keep the channel whole, its back bonds free of anions, the anions apart and the film unpolarised. Then r²SCAN relaxed it for up to about eight steps at one k-point, with the channel's inner planes held, and lined up the two sides by the potentials at their atoms. The insulator's edges are medians over 6 cells of the glass alone, which PET-MAD quenched and r²SCAN relaxed. They are from PBE0 with 1/ε∞ of exact exchange, in one snapshot of PET-MAD's zero-point and 300 K vibrations. The channel's edges are HSE06's at r²SCAN's lattice, with the valence edge raised as spin–orbit coupling raises r²SCAN's. The code is our DFT code, but for the channel's lattice and spin–orbit shift and the glass's ε∞, which are VASP's.", "check_against_measurements": {"summary": "This method failed its check, against internal photoemission from one group on 12 channels and photoemission from seven groups on silicon. Between channels, a change in the insulator's conduction edge over the channel's valence edge was 0.68 eV off (root mean square), where 0.5 was allowed and predicting no change gives 0.70. A change of insulator was 0.69 eV off for electrons, against 0.64, and 0.87 for holes, against 0.92. Without silica, both were about twice as far off as predicting no change. Against internal photoemission, the conduction edges of insulators other than silica lay 0.5 eV too low on silicon, on average, and 0.5 eV too high on germanium. Barriers for holes were 0.7 eV too high on average, and Al₂O₃'s and HfO₂'s on silicon 0.9 to 2.3 eV too high. Nine of the alloy channels weren't compared, SiGe among them. The channel's gap, which the barrier for electrons subtracts, is unchecked, as are the density, the permittivity and the bonds.", "properties": {}}, "caveats": ["The potential feels no long-range field, and it sets where the ions near the interface end up, and so the interface's dipole. Melting eight pairs again in r²SCAN moved their mean barriers by up to 0.7 eV, and the standard errors leave that out.", "A stack has a gap if r²SCAN gives it over 0.3 eV at its one k-point. The others are averaged in, and the mean is unsound if they are the majority.", "By our own rule, a cell is partly crystallised if its cations' strongest Bragg peak is over half a perfect crystal's. Glassy ones have 0.15 to 0.4 of it, and some lie between.", "The hybrid's gaps of these glasses can miss those of real films by about 2 eV either way. Silica's is 9.9 eV against a measured 8.9 (Afanas'ev and Stesmans, 2000)."], "caution": "Some of these results are doubtful; see the notes after them.", "this_stack": {"electron_barrier_ev": 1.959, "hole_barrier_ev": 2.891, "r2scan_gap_at_one_k_point_ev": 1.152}, "mean_of_all_stacks": {"electron_barrier_ev": 1.796, "hole_barrier_ev": 3.053, "percent_with_a_gap": 100.0}, "partly_crystallised": false, "strongest_bragg_peak_of_the_cations": 0.175, "mean_atom_of_the_channel_faces": {"bonds_to_insulator_anions": 2.312, "bonds_to_insulator_cations": 0.5, "bonds_along_the_face": 0.0, "share_with_under_four_bonds": 0.0}, "largest_force_left_ev_angstrom": 0.136, "quench_ps": 14.1, "structure_from_learned_potential": {"lattice_angstrom": [[13.113, 0.0, 0.0], [0.0, 13.113, 0.0], [0.0, 0.0, 35.636]], "sites_fractional": [["In", 0.9917, 0.987, 0.4628], ["In", 0.2542, 0.2436, 0.4611], ["In", 0.967, 0.483, 0.4581], ["In", 0.2838, 0.7648, 0.4612], ["In", 0.4808, 0.0023, 0.4595], ["In", 0.7901, 0.266, 0.4632], ["In", 0.476, 0.4477, 0.4648], ["In", 0.7886, 0.7706, 0.4498], ["Sb", 0.124, 0.3754, 0.4187], ["Sb", 0.3632, 0.1185, 0.4095], ["Sb", 0.1268, 0.8662, 0.4181], ["Sb", 0.3847, 0.6141, 0.4177], ["Sb", 0.6283, 0.3618, 0.4186], ["Sb", 0.8826, 0.1233, 0.4142], ["Sb", 0.6219, 0.8782, 0.4169], ["Sb", 0.8763, 0.6188, 0.4062], ["In", 0.0032, 0.2506, 0.3691], ["In", 0.2394, 0.9902, 0.3672], ["In", 0.0053, 0.7528, 0.3669], ["In", 0.2496, 0.5011, 0.3702], ["In", 0.4987, 0.2478, 0.369], ["In", 0.7497, 0.0023, 0.3699], ["In", 0.4999, 0.7488, 0.3698], ["In", 0.7379, 0.4917, 0.368], ["Sb", 0.125, 0.125, 0.322], ["Sb", 0.375, 0.375, 0.322], ["Sb", 0.125, 0.625, 0.322], ["Sb", 0.375, 0.875, 0.322], ["Sb", 0.625, 0.125, 0.322], ["Sb", 0.875, 0.375, 0.322], ["Sb", 0.625, 0.625, 0.322], ["Sb", 0.875, 0.875, 0.322], ["In", 0.0, 0.0, 0.276], ["In", 0.25, 0.25, 0.276], ["In", 0.0, 0.5, 0.276], ["In", 0.25, 0.75, 0.276], ["In", 0.5, 0.0, 0.276], ["In", 0.75, 0.25, 0.276], ["In", 0.5, 0.5, 0.276], ["In", 0.75, 0.75, 0.276], ["Sb", 0.125, 0.375, 0.23], ["Sb", 0.375, 0.125, 0.23], ["Sb", 0.125, 0.875, 0.23], ["Sb", 0.375, 0.625, 0.23], ["Sb", 0.625, 0.375, 0.23], ["Sb", 0.875, 0.125, 0.23], ["Sb", 0.625, 0.875, 0.23], ["Sb", 0.875, 0.625, 0.23], ["In", 0.0, 0.25, 0.184], ["In", 0.25, 0.0, 0.184], ["In", 0.0, 0.75, 0.184], ["In", 0.25, 0.5, 0.184], ["In", 0.5, 0.25, 0.184], ["In", 0.75, 0.0, 0.184], ["In", 0.5, 0.75, 0.184], ["In", 0.75, 0.5, 0.184], ["Sb", 0.125, 0.125, 0.138], ["Sb", 0.375, 0.375, 0.138], ["Sb", 0.125, 0.625, 0.138], ["Sb", 0.375, 0.875, 0.138], ["Sb", 0.625, 0.125, 0.138], ["Sb", 0.875, 0.375, 0.138], ["Sb", 0.625, 0.625, 0.138], ["Sb", 0.875, 0.875, 0.138], ["In", 0.9948, 0.0025, 0.0919], ["In", 0.2426, 0.2566, 0.0914], ["In", 0.0063, 0.4941, 0.0915], ["In", 0.2456, 0.7529, 0.0948], ["In", 0.4989, 0.0048, 0.0932], ["In", 0.7449, 0.2567, 0.0918], ["In", 0.4918, 0.5099, 0.0927], ["In", 0.7459, 0.7564, 0.0911], ["Sb", 0.1401, 0.3889, 0.0423], ["Sb", 0.3789, 0.1359, 0.0472], ["Sb", 0.117, 0.8644, 0.048], ["Sb", 0.3671, 0.6356, 0.0478], ["Sb", 0.6275, 0.3985, 0.0483], ["Sb", 0.8781, 0.1387, 0.0485], ["Sb", 0.6237, 0.8906, 0.0461], ["Sb", 0.8892, 0.6364, 0.049], ["In", 0.9813, 0.2909, 0.0026], ["In", 0.2638, 0.9826, 0.0123], ["In", 0.0437, 0.7055, 0.9976], ["In", 0.2712, 0.5255, 0.9889], ["In", 0.5097, 0.2666, 0.0048], ["In", 0.7251, 0.0479, 0.005], ["In", 0.4679, 0.7871, 0.0066], ["In", 0.7807, 0.5014, 0.0048], ["O", 0.7499, 0.9831, 0.7878], ["Ti", 0.7546, 0.1226, 0.5517], ["Ti", 0.6103, 0.3078, 0.5787], ["O", 0.2714, 0.2703, 0.8945], ["O", 0.0668, 0.7237, 0.5549], ["O", 0.5741, 0.5365, 0.9403], ["O", 0.1648, 0.0606, 0.9763], ["O", 0.7155, 0.9598, 0.8746], ["O", 0.7956, 0.8062, 0.8288], ["O", 0.8448, 0.9114, 0.4714], ["Ti", 0.5936, 0.6696, 0.9248], ["O", 0.8691, 0.6116, 0.862], ["O", 0.4841, 0.0792, 0.6332], ["O", 0.3676, 0.8965, 0.9797], ["O", 0.8073, 0.6467, 0.6183], ["O", 0.4031, 0.5532, 0.6677], ["Ta", 0.7679, 0.2976, 0.7555], ["O", 0.2462, 0.7771, 0.5176], ["Ti", 0.9054, 0.7323, 0.8333], ["O", 0.1148, 0.4496, 0.8806], ["O", 0.1673, 0.844, 0.5953], ["Ti", 0.0385, 0.8728, 0.5716], ["O", 0.5316, 0.0525, 0.7436], ["O", 0.965, 0.468, 0.8116], ["O", 0.7479, 0.0864, 0.7296], ["Ti", 0.2217, 0.7415, 0.7451], ["Ti", 0.6449, 0.0023, 0.9182], ["O", 0.0019, 0.6006, 0.4951], ["O", 0.5893, 0.8165, 0.8345], ["O", 0.8848, 0.6575, 0.786], ["Ti", 0.4265, 0.8041, 0.711], ["Ti", 0.8629, 0.6581, 0.9141], ["O", 0.2615, 0.982, 0.5269], ["O", 0.7682, 0.8589, 0.721], ["O", 0.1288, 0.2077, 0.5581], ["O", 0.9663, 0.9144, 0.6129], ["Ta", 0.1502, 0.7336, 0.8396], ["Ti", 0.7714, 0.1124, 0.6736], ["Ti", 0.4239, 0.9556, 0.9347], ["O", 0.4205, 0.4919, 0.5929], ["O", 0.9388, 0.7383, 0.953], ["O", 0.0603, 0.6285, 0.8375], ["O", 0.1537, 0.4057, 0.7572], ["Ta", 0.4496, 0.9575, 0.7862], ["O", 0.4012, 0.8924, 0.8295], ["O", 0.9113, 0.1117, 0.6909], ["Ti", 0.4359, 0.5022, 0.7176], ["Ti", 0.9417, 0.6637, 0.5316], ["Ti", 0.4934, 0.0665, 0.6843], ["O", 0.1474, 0.6251, 0.7532], ["O", 0.8534, 0.1923, 0.5765], ["Ti", 0.1122, 0.5106, 0.729], ["O", 0.3295, 0.0255, 0.7699], ["O", 0.3551, 0.8345, 0.9064], ["Ta", 0.6359, 0.8736, 0.6642], ["Ta", 0.7845, 0.5205, 0.5938], ["O", 0.0051, 0.385, 0.9493], ["O", 0.8238, 0.0392, 0.6365], ["O", 0.732, 0.6972, 0.9161], ["O", 0.5009, 0.3894, 0.7021], ["O", 0.5588, 0.867, 0.6209], ["Ti", 0.1619, 0.0847, 0.5309], ["O", 0.5302, 0.0174, 0.9551], ["Ti", 0.0856, 0.2301, 0.6466], ["Ti", 0.6465, 0.0815, 0.7691], ["O", 0.8235, 0.5336, 0.9452], ["O", 0.8335, 0.7364, 0.506], ["O", 0.4963, 0.1214, 0.4979], ["Ti", 0.8495, 0.8808, 0.5236], ["O", 0.2226, 0.4509, 0.9376], ["O", 0.7485, 0.1753, 0.5069], ["O", 0.49, 0.9173, 0.6877], ["O", 0.7578, 0.637, 0.7292], ["Ti", 0.894, 0.5178, 0.7739], ["Ti", 0.3532, 0.8861, 0.5315], ["O", 0.4068, 0.4364, 0.9818], ["O", 0.9766, 0.1747, 0.9608], ["O", 0.4029, 0.8728, 0.4826], ["O", 0.9544, 0.7171, 0.7147], ["Ti", 0.4067, 0.0563, 0.5933], ["O", 0.8908, 0.7913, 0.5685], ["O", 0.6188, 0.5429, 0.6668], ["O", 0.5538, 0.7493, 0.9614], ["O", 0.6382, 0.5352, 0.59], ["O", 0.5308, 0.3095, 0.9443], ["O", 0.2719, 0.4084, 0.8316], ["O", 0.342, 0.0542, 0.9146], ["O", 0.7104, 0.3308, 0.7107], ["O", 0.2665, 0.1145, 0.8371], ["O", 0.1739, 0.7328, 0.6887], ["Ta", 0.2545, 0.7406, 0.9194], ["Ti", 0.6517, 0.2357, 0.9376], ["O", 0.1324, 0.9954, 0.8013], ["O", 0.289, 0.3676, 0.552], ["O", 0.3061, 0.8664, 0.7243], ["Ti", 0.0208, 0.8191, 0.9209], ["O", 0.5385, 0.5776, 0.7382], ["O", 0.1559, 0.0748, 0.732], ["O", 0.8655, 0.3892, 0.481], ["O", 0.5333, 0.3218, 0.5365], ["Ti", 0.8392, 0.2918, 0.6124], ["O", 0.7538, 0.2355, 0.6488], ["O", 0.501, 0.6806, 0.6139], ["O", 0.1851, 0.949, 0.6669], ["O", 0.9852, 0.9129, 0.5225], ["Ta", 0.0221, 0.162, 0.7381], ["Ta", 0.2594, 0.4077, 0.8844], ["O", 0.7528, 0.3173, 0.9233], ["O", 0.9714, 0.5003, 0.733], ["O", 0.906, 0.4148, 0.8849], ["O", 0.7752, 0.98, 0.5448], ["O", 0.3958, 0.3128, 0.477], ["Ti", 0.347, 0.4948, 0.5497], ["O", 0.5602, 0.1939, 0.6879], ["Ti", 0.8461, 0.7447, 0.7418], ["O", 0.1909, 0.5282, 0.6859], ["O", 0.8508, 0.4366, 0.6267], ["O", 0.2039, 0.2857, 0.6248], ["O", 0.0897, 0.1934, 0.7815], ["O", 0.2635, 0.0969, 0.5978], ["Ti", 0.4751, 0.4407, 0.939], ["O", 0.0316, 0.8153, 0.8199], ["Ti", 0.8325, 0.9653, 0.7459], ["O", 0.1028, 0.0032, 0.5702], ["O", 0.3928, 0.4534, 0.8975], ["O", 0.1089, 0.568, 0.9803], ["O", 0.6417, 0.1749, 0.5777], ["O", 0.6519, 0.1854, 0.986], ["O", 0.6526, 0.0145, 0.673], ["O", 0.3732, 0.7631, 0.6598], ["O", 0.7831, 0.4255, 0.776], ["O", 0.8727, 0.5574, 0.5544], ["O", 0.8451, 0.3643, 0.9884], ["Ta", 0.2535, 0.2457, 0.5773], ["O", 0.3398, 0.9365, 0.6175], ["O", 0.9732, 0.9176, 0.6878], ["O", 0.0914, 0.088, 0.4893], ["Ta", 0.5243, 0.5481, 0.6231], ["Ti", 0.2521, 0.9953, 0.709], ["Ti", 0.2172, 0.1118, 0.7874], ["Ti", 0.693, 0.906, 0.8309], ["O", 0.074, 0.0916, 0.6381], ["O", 0.9641, 0.0302, 0.757], ["O", 0.3586, 0.7791, 0.5719], ["O", 0.2371, 0.6534, 0.6171], ["O", 0.1228, 0.1128, 0.8982], ["Ta", 0.2725, 0.6385, 0.6658], ["O", 0.6749, 0.2164, 0.7828], ["O", 0.3579, 0.4506, 0.7543], ["Ti", 0.0839, 0.4907, 0.9361], ["Ti", 0.8611, 0.4008, 0.9336], ["O", 0.9727, 0.2822, 0.6285], ["Ti", 0.4262, 0.8118, 0.6152], ["O", 0.5057, 0.6936, 0.8861], ["O", 0.7403, 0.3661, 0.5773], ["O", 0.4262, 0.5225, 0.5109], ["O", 0.2341, 0.759, 0.7978], ["O", 0.4025, 0.1946, 0.5713], ["O", 0.1362, 0.8175, 0.885], ["Ti", 0.4803, 0.8196, 0.8657], ["Ti", 0.0451, 0.9143, 0.779], ["O", 0.4808, 0.8429, 0.7582], ["O", 0.2416, 0.5863, 0.5483], ["Ti", 0.5965, 0.3188, 0.6766], ["O", 0.3554, 0.0745, 0.6934], ["O", 0.6381, 0.1368, 0.9044], ["Ti", 0.212, 0.7125, 0.5639], ["O", 0.0766, 0.2418, 0.6978], ["O", 0.7628, 0.8334, 0.6448], ["O", 0.3421, 0.6779, 0.7234], ["Ti", 0.2701, 0.3701, 0.7811], ["Ti", 0.871, 0.7718, 0.6203], ["O", 0.9895, 0.7412, 0.6442], ["Ti", 0.9858, 0.5066, 0.8613], ["O", 0.0049, 0.5843, 0.9115], ["O", 0.9294, 0.7779, 0.8855], ["O", 0.5297, 0.9133, 0.8987], ["O", 0.5853, 0.7534, 0.6934], ["Ti", 0.0421, 0.7947, 0.6876], ["Ti", 0.6347, 0.6257, 0.707], ["Ta", 0.0608, 0.0753, 0.9431], ["O", 0.7411, 0.9902, 0.9523], ["O", 0.3128, 0.6515, 0.9525], ["O", 0.5674, 0.3562, 0.6266], ["O", 0.8997, 0.2448, 0.7508], ["O", 0.111, 0.8447, 0.7416], ["O", 0.5744, 0.011, 0.81], ["Ti", 0.9574, 0.0159, 0.6516], ["O", 0.2805, 0.1826, 0.5155], ["O", 0.2436, 0.6607, 0.8752], ["Ti", 0.1989, 0.9733, 0.616], ["O", 0.9039, 0.8571, 0.7692], ["Ti", 0.2584, 0.1321, 0.8854], ["Ti", 0.436, 0.2268, 0.5182], ["O", 0.45, 0.965, 0.5575], ["O", 0.995, 0.95, 0.9354], ["O", 0.1388, 0.7779, 0.9523], ["O", 0.2865, 0.2362, 0.7766]]}, "structure_after_r2scan": {"lattice_angstrom": [[13.113, 0.0, 0.0], [0.0, 13.113, 0.0], [0.0, 0.0, 35.636]], "sites_fractional": [["In", 0.9995, 0.9814, 0.4599], ["In", 0.2532, 0.2328, 0.4603], ["In", 0.9708, 0.476, 0.4571], ["In", 0.2852, 0.7538, 0.4583], ["In", 0.4824, 0.9929, 0.4576], ["In", 0.7945, 0.2611, 0.4613], ["In", 0.4794, 0.4379, 0.4654], ["In", 0.7912, 0.7647, 0.4468], ["Sb", 0.1283, 0.3707, 0.4189], ["Sb", 0.3633, 0.1115, 0.4089], ["Sb", 0.1304, 0.8585, 0.4165], ["Sb", 0.3896, 0.6048, 0.4172], ["Sb", 0.6307, 0.3562, 0.4185], ["Sb", 0.8872, 0.1192, 0.4132], ["Sb", 0.6248, 0.8743, 0.4161], ["Sb", 0.8784, 0.6107, 0.4051], ["In", 0.0044, 0.2511, 0.3688], ["In", 0.2375, 0.9876, 0.3662], ["In", 0.0027, 0.7493, 0.3663], ["In", 0.2496, 0.5, 0.3698], ["In", 0.4972, 0.2457, 0.3691], ["In", 0.7499, 0.0016, 0.3693], ["In", 0.4986, 0.7461, 0.3697], ["In", 0.7354, 0.489, 0.3674], ["Sb", 0.125, 0.125, 0.322], ["Sb", 0.375, 0.375, 0.322], ["Sb", 0.125, 0.625, 0.322], ["Sb", 0.375, 0.875, 0.322], ["Sb", 0.625, 0.125, 0.322], ["Sb", 0.875, 0.375, 0.322], ["Sb", 0.625, 0.625, 0.322], ["Sb", 0.875, 0.875, 0.322], ["In", 0.0, 0.0, 0.276], ["In", 0.25, 0.25, 0.276], ["In", 0.0, 0.5, 0.276], ["In", 0.25, 0.75, 0.276], ["In", 0.5, 0.0, 0.276], ["In", 0.75, 0.25, 0.276], ["In", 0.5, 0.5, 0.276], ["In", 0.75, 0.75, 0.276], ["Sb", 0.125, 0.375, 0.23], ["Sb", 0.375, 0.125, 0.23], ["Sb", 0.125, 0.875, 0.23], ["Sb", 0.375, 0.625, 0.23], ["Sb", 0.625, 0.375, 0.23], ["Sb", 0.875, 0.125, 0.23], ["Sb", 0.625, 0.875, 0.23], ["Sb", 0.875, 0.625, 0.23], ["In", 0.0, 0.25, 0.184], ["In", 0.25, 0.0, 0.184], ["In", 0.0, 0.75, 0.184], ["In", 0.25, 0.5, 0.184], ["In", 0.5, 0.25, 0.184], ["In", 0.75, 0.0, 0.184], ["In", 0.5, 0.75, 0.184], ["In", 0.75, 0.5, 0.184], ["Sb", 0.125, 0.125, 0.138], ["Sb", 0.375, 0.375, 0.138], ["Sb", 0.125, 0.625, 0.138], ["Sb", 0.375, 0.875, 0.138], ["Sb", 0.625, 0.125, 0.138], ["Sb", 0.875, 0.375, 0.138], ["Sb", 0.625, 0.625, 0.138], ["Sb", 0.875, 0.875, 0.138], ["In", 0.994, 0.0039, 0.0914], ["In", 0.2412, 0.2585, 0.0907], ["In", 0.0054, 0.4957, 0.0906], ["In", 0.2445, 0.7537, 0.0939], ["In", 0.4991, 0.0037, 0.0927], ["In", 0.7478, 0.2537, 0.0913], ["In", 0.4921, 0.5096, 0.0919], ["In", 0.7444, 0.7577, 0.0909], ["Sb", 0.1419, 0.3926, 0.0405], ["Sb", 0.3765, 0.1331, 0.046], ["Sb", 0.1144, 0.8644, 0.0462], ["Sb", 0.3667, 0.6367, 0.0461], ["Sb", 0.6265, 0.3945, 0.0469], ["Sb", 0.8798, 0.1375, 0.0452], ["Sb", 0.6212, 0.8882, 0.044], ["Sb", 0.8861, 0.6374, 0.0471], ["In", 0.9845, 0.2931, 0.0004], ["In", 0.2611, 0.982, 0.01], ["In", 0.0378, 0.7096, 0.9946], ["In", 0.2707, 0.5367, 0.9851], ["In", 0.5176, 0.2524, 0.0047], ["In", 0.728, 0.04, 0.0024], ["In", 0.4647, 0.7876, 0.0029], ["In", 0.7773, 0.5006, 0.0034], ["O", 0.7438, 0.9822, 0.7831], ["Ti", 0.7619, 0.1129, 0.5491], ["Ti", 0.6194, 0.3, 0.572], ["O", 0.2623, 0.2736, 0.8895], ["O", 0.0714, 0.7166, 0.5522], ["O", 0.5744, 0.5358, 0.9347], ["O", 0.1634, 0.0553, 0.9723], ["O", 0.7108, 0.9625, 0.8702], ["O", 0.7898, 0.805, 0.8246], ["O", 0.8541, 0.9037, 0.468], ["Ti", 0.5895, 0.6696, 0.9204], ["O", 0.8642, 0.6115, 0.8588], ["O", 0.4933, 0.0665, 0.6285], ["O", 0.3659, 0.8997, 0.976], ["O", 0.8065, 0.6403, 0.6113], ["O", 0.4006, 0.5405, 0.6668], ["Ta", 0.7685, 0.2991, 0.7511], ["O", 0.25, 0.7651, 0.515], ["Ti", 0.9007, 0.7309, 0.8302], ["O", 0.1127, 0.4548, 0.877], ["O", 0.1717, 0.8316, 0.5938], ["Ti", 0.0431, 0.8638, 0.5689], ["O", 0.5313, 0.0517, 0.738], ["O", 0.9666, 0.4687, 0.809], ["O", 0.7434, 0.0831, 0.7256], ["Ti", 0.2143, 0.7429, 0.7413], ["Ti", 0.6418, 0.0049, 0.9146], ["O", 0.0118, 0.5989, 0.4909], ["O", 0.5819, 0.8223, 0.8305], ["O", 0.8812, 0.657, 0.782], ["Ti", 0.4205, 0.8007, 0.7088], ["Ti", 0.8593, 0.6602, 0.9111], ["O", 0.2679, 0.9693, 0.5227], ["O", 0.7581, 0.8545, 0.7161], ["O", 0.1345, 0.1943, 0.5563], ["O", 0.9622, 0.9105, 0.6072], ["Ta", 0.1427, 0.7398, 0.8362], ["Ti", 0.7609, 0.1099, 0.6682], ["Ti", 0.42, 0.9619, 0.9313], ["O", 0.419, 0.4715, 0.5922], ["O", 0.9331, 0.7423, 0.9497], ["O", 0.0524, 0.635, 0.8348], ["O", 0.1515, 0.4064, 0.7559], ["Ta", 0.4458, 0.9587, 0.7829], ["O", 0.3942, 0.8964, 0.8258], ["O", 0.9002, 0.1047, 0.6855], ["Ti", 0.4452, 0.4718, 0.7105], ["Ti", 0.948, 0.6576, 0.5276], ["Ti", 0.5039, 0.0547, 0.6799], ["O", 0.1415, 0.6251, 0.7499], ["O", 0.8611, 0.1841, 0.5733], ["Ti", 0.1094, 0.5088, 0.7265], ["O", 0.3278, 0.0281, 0.7648], ["O", 0.3484, 0.8444, 0.9022], ["Ta", 0.6396, 0.8566, 0.6635], ["Ta", 0.7867, 0.5141, 0.5864], ["O", 0.0065, 0.3913, 0.9475], ["O", 0.8135, 0.0385, 0.6301], ["O", 0.7277, 0.6975, 0.9119], ["O", 0.5083, 0.3593, 0.6936], ["O", 0.5634, 0.8473, 0.6193], ["Ti", 0.1697, 0.0728, 0.5283], ["O", 0.5275, 0.0238, 0.9511], ["Ti", 0.0857, 0.2269, 0.6422], ["Ti", 0.6429, 0.0836, 0.765], ["O", 0.8215, 0.5362, 0.9435], ["O", 0.8397, 0.7297, 0.5022], ["O", 0.5016, 0.1127, 0.4953], ["Ti", 0.8573, 0.8738, 0.52], ["O", 0.2232, 0.4613, 0.9329], ["O", 0.7547, 0.1663, 0.5047], ["O", 0.4896, 0.9101, 0.6838], ["O", 0.7518, 0.6313, 0.7256], ["Ti", 0.8941, 0.5165, 0.7715], ["Ti", 0.3598, 0.8727, 0.5279], ["O", 0.4051, 0.4503, 0.977], ["O", 0.9814, 0.18, 0.9575], ["O", 0.4065, 0.8597, 0.4789], ["O", 0.9446, 0.7134, 0.7092], ["Ti", 0.4178, 0.0458, 0.588], ["O", 0.8965, 0.783, 0.5638], ["O", 0.6175, 0.53, 0.6628], ["O", 0.5501, 0.7474, 0.9575], ["O", 0.6384, 0.5276, 0.5832], ["O", 0.5301, 0.3061, 0.9454], ["O", 0.274, 0.4158, 0.8277], ["O", 0.3404, 0.0627, 0.9112], ["O", 0.7177, 0.3364, 0.7055], ["O", 0.2623, 0.1096, 0.8329], ["O", 0.1712, 0.7296, 0.6844], ["Ta", 0.2484, 0.7505, 0.9158], ["Ti", 0.6529, 0.2366, 0.9365], ["O", 0.1269, 0.9928, 0.7952], ["O", 0.2877, 0.3563, 0.5481], ["O", 0.3012, 0.8686, 0.7203], ["Ti", 0.0134, 0.8248, 0.9175], ["O", 0.5394, 0.5521, 0.7343], ["O", 0.1578, 0.0772, 0.727], ["O", 0.8683, 0.3836, 0.4803], ["O", 0.5411, 0.316, 0.5304], ["Ti", 0.8469, 0.2902, 0.6065], ["O", 0.7604, 0.2388, 0.6427], ["O", 0.4971, 0.662, 0.6107], ["O", 0.197, 0.9603, 0.6623], ["O", 0.9934, 0.9068, 0.5198], ["Ta", 0.0183, 0.1582, 0.7335], ["Ta", 0.2586, 0.4118, 0.8805], ["O", 0.7502, 0.3229, 0.9227], ["O", 0.9686, 0.498, 0.73], ["O", 0.9052, 0.416, 0.883], ["O", 0.7821, 0.9716, 0.5418], ["O", 0.3956, 0.3035, 0.475], ["Ti", 0.3444, 0.4834, 0.549], ["O", 0.5993, 0.1744, 0.6781], ["Ti", 0.8392, 0.7399, 0.7377], ["O", 0.1874, 0.5236, 0.6835], ["O", 0.8493, 0.4353, 0.6215], ["O", 0.2107, 0.2729, 0.6224], ["O", 0.0838, 0.1889, 0.7772], ["O", 0.2743, 0.0855, 0.5932], ["Ti", 0.476, 0.4384, 0.936], ["O", 0.0217, 0.8184, 0.816], ["Ti", 0.824, 0.963, 0.7406], ["O", 0.1135, 0.9916, 0.5681], ["O", 0.3944, 0.4469, 0.8942], ["O", 0.1088, 0.5757, 0.9765], ["O", 0.6465, 0.1669, 0.5734], ["O", 0.6578, 0.1806, 0.9841], ["O", 0.6549, 0.9967, 0.6702], ["O", 0.3747, 0.7547, 0.6576], ["O", 0.7838, 0.4246, 0.7734], ["O", 0.8781, 0.548, 0.548], ["O", 0.8481, 0.3671, 0.9867], ["Ta", 0.2593, 0.2337, 0.5747], ["O", 0.3505, 0.9242, 0.612], ["O", 0.9754, 0.9136, 0.6806], ["O", 0.1015, 0.0821, 0.486], ["Ta", 0.5295, 0.5298, 0.618], ["Ti", 0.261, 0.0031, 0.7054], ["Ti", 0.2119, 0.1107, 0.7832], ["Ti", 0.69, 0.9061, 0.8269], ["O", 0.0613, 0.0923, 0.6335], ["O", 0.959, 0.0263, 0.7508], ["O", 0.364, 0.7666, 0.5681], ["O", 0.2436, 0.6431, 0.6152], ["O", 0.1214, 0.1102, 0.8942], ["Ta", 0.2735, 0.6311, 0.6643], ["O", 0.6715, 0.2195, 0.7767], ["O", 0.3597, 0.4332, 0.7468], ["Ti", 0.0835, 0.4967, 0.9327], ["Ti", 0.861, 0.4047, 0.9323], ["O", 0.9808, 0.2895, 0.622], ["Ti", 0.4322, 0.7947, 0.6126], ["O", 0.4998, 0.6984, 0.8824], ["O", 0.7483, 0.3599, 0.5695], ["O", 0.4265, 0.5119, 0.5114], ["O", 0.2252, 0.7638, 0.7938], ["O", 0.4116, 0.1877, 0.5681], ["O", 0.1283, 0.826, 0.8809], ["Ti", 0.474, 0.8239, 0.8624], ["Ti", 0.0374, 0.9115, 0.7742], ["O", 0.4765, 0.8431, 0.7553], ["O", 0.2401, 0.575, 0.5467], ["Ti", 0.6167, 0.3056, 0.6684], ["O", 0.3674, 0.0782, 0.6893], ["O", 0.6416, 0.1405, 0.9019], ["Ti", 0.2167, 0.7034, 0.5615], ["O", 0.0699, 0.2398, 0.6933], ["O", 0.7644, 0.8221, 0.6414], ["O", 0.3363, 0.6814, 0.7213], ["Ti", 0.2694, 0.3701, 0.7781], ["Ti", 0.8713, 0.7641, 0.6151], ["O", 0.9899, 0.7353, 0.6387], ["Ti", 0.9824, 0.5082, 0.8589], ["O", 0.0012, 0.5887, 0.9082], ["O", 0.9234, 0.7789, 0.8818], ["O", 0.5248, 0.9177, 0.8955], ["O", 0.5795, 0.7404, 0.6924], ["Ti", 0.0374, 0.7888, 0.6832], ["Ti", 0.6298, 0.612, 0.704], ["Ta", 0.0597, 0.0767, 0.9397], ["O", 0.7364, 0.9855, 0.9486], ["O", 0.309, 0.6645, 0.949], ["O", 0.5791, 0.3514, 0.6199], ["O", 0.8981, 0.2414, 0.7463], ["O", 0.1012, 0.8401, 0.7367], ["O", 0.5681, 0.0163, 0.8057], ["Ti", 0.9486, 0.0134, 0.6453], ["O", 0.2866, 0.1706, 0.5141], ["O", 0.2371, 0.6692, 0.8717], ["Ti", 0.2131, 0.9606, 0.6116], ["O", 0.8956, 0.8549, 0.7635], ["Ti", 0.2541, 0.1342, 0.881], ["Ti", 0.4414, 0.2181, 0.5151], ["O", 0.4586, 0.9538, 0.5522], ["O", 0.9865, 0.9549, 0.9322], ["O", 0.1312, 0.7846, 0.9483], ["O", 0.2798, 0.2358, 0.7745]]}, "definitions": "The barrier for holes is the channel's valence edge less the insulator's, and that for electrons is the insulator's conduction edge less the channel's. By our own rule, the glass's valence edge passes over one filled level for every 20 anions, which in oxides usually puts it 0.2 to 0.7 eV under the highest, and with nitrogen can put it further. Its conduction edge passes over up to as many empty levels that are spread over fewer than ten atoms.", "notes_on_the_results": {"caveats": ["The channel has next to no gap in this calculation, and any that the real one has would lower the barrier for electrons."]}, "run_times": ["r²SCAN and HSE06 on the channel's crystal in our DFT code (8 atoms): 59 s on 16 vCPUs (AMD EPYC).", "melt, quench and vibrations of the glass with PET-MAD, 6 runs (93 atoms): 1,829 to 2,070 s each on 4 vCPUs (AMD EPYC).", "r²SCAN relaxation of the glass in our DFT code, 6 runs (93 atoms): 192 to 493 s each on 16 vCPUs (AMD EPYC, Intel Xeon).", "levels of the glass in our DFT code, once with HSE06 and twice with dielectric-dependent PBE0, 6 runs (93 atoms): 245 to 669 s each on 16 vCPUs (AMD EPYC, Intel Xeon).", "melt and quench of the insulator on the channel with PET-MAD, 10 runs (286 atoms): 699 to 1,769 s each on 16 vCPUs (AMD EPYC, Intel Xeon).", "r²SCAN relaxation of the stack in our DFT code, 10 runs (286 atoms): 529 to 2,100 s each on 16 vCPUs (AMD EPYC, Intel Xeon)."]}